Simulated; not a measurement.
{"property": "adsorption energy", "adsorbate": "SiH4", "adsorbate_name": "silane", "adsorbate_formula": "H4Si", "surface": "bare Cu(110)", "series": ["Adsorption of the hydrides of Si, P, S and Cl on bare Cu(110), changing the element", "Adsorption of the chlorosilanes on bare Cu(110), changing the number of Cl", "Adsorption of SiH4 on bare Cu, changing the face"], "definition": "The energy of the slab with one adsorbate, less those of the relaxed clean slab and the free adsorbate, so that a negative one means binding. It has no zero-point, thermal or spin–orbit term.", "method": "Plane-wave PAW DFT, with a dipole correction and Gaussian smearing of 0.2 eV, extrapolated to none. r²SCAN+rVV10 relaxed the slabs at a cutoff of 570 eV with a shifted 2×2 mesh, and their energies are single points with a shifted 4×4 mesh. rev-vdW-DF2, vdW-DF2 and RPBE each relaxed the lowest structure and its references again, with no search of its own (so a looser form may be lower in it) and with the slab scaled to its own lattice, at 510 eV (570 for vdW-DF2). The free adsorbate is in a box, at Γ with 0.01 eV of smearing. The DFT code's cutoffs are the middle of a smooth edge, and its single points have its search for lower electronic states. The slab's runs have no spin.", "slab": "The slab was cut from the bulk crystal, with 6 atomic layers. The lowest 2 are held at the bulk's places. Its cell has 72 Cu, and one adsorbate on one side, which is 0.93 per nm².", "search": "The learned potential PET-MAD with D3 and another learned potential proposed poses from 208 starts and 48 further moves. DFT took a few steps in 12 trials, and went on to relax 3. The search was for the whole molecule, and didn't look for its reactions, whose products may lie much lower. Starts were put in contact, so a barrier may lie between the gas and a structure here.", "known_errors": "Against 16 measured energies of NH₃ and small organic molecules on Cu, Ag, Au and Pt, r²SCAN+rVV10 failed our check. It missed them by 0.22 eV on average (31% of their mean), always binding too strongly, and changes between like cases by 0.22 eV (42%). The other methods' errors in the energies were 11% in rev-vdW-DF2, 34% in vdW-DF2 and 55% in RPBE (4 cases). None of those adsorbates had Si. Against the RPA on its own structures, on Cu, Ru, Mo and TiN, r²SCAN+rVV10 bound molecules more strongly by 0.42 eV on average (44%, in 38 cases), and atoms and radicals by 0.45 eV (12%, in 17). rev-vdW-DF2 did so by 21% and 13%. In 70 random cases, two searches that were at least as thorough as this one differed by over 0.05 eV in five (by up to 1.2 eV, or about 50%), and in a sixth only one of them found a minimum with the molecule whole. So a lower structure is missed in a few per cent or more. In 25 cases, 1.3 to 2 times the area moved the energy by 0.02 eV on average (1%), and 0.19 at most. On ten metallic faces two more held layers moved CO's and O's energies by 0.06 eV on average (2%), and by 0.13 at most.", "adsorption_energy_eV": {"r²SCAN+rVV10": -1.0, "rev-vdW-DF2": -0.64, "vdW-DF2": -0.2, "RPBE": -0.13}, "agreement": "The 4 functionals agree on the sign. They span 0.87 eV, or 87% of r²SCAN+rVV10's value.", "lower_product_from_another_start": {"about": "So in r²SCAN+rVV10 the whole adsorbate is at best metastable. The barrier to this wasn't calculated and may be high, and other products may lie lower.", "binding": "It is split into SiH3 (bonded to the surface's Cu) and H (bonded to the surface's Cu). Within the adsorbate 1 Si–H bond opened.", "energy_from_the_same_zero_eV": {"r²SCAN+rVV10": -1.65, "rev-vdW-DF2": -1.13, "vdW-DF2": -0.04, "RPBE": -0.49}}, "in_r²SCAN+rVV10": {"geometry": {"about": "A bond here is a distance within 0.4 Å of the sum of two covalent radii, or 0.3 Å with H.", "binding": "Its Si is bonded to 2 Cu of the surface; 2 of its H are each bonded to 1 Cu of the surface.", "bonds_to_the_surface": {"adsorbate Si (which had bonds to 4 H) to surface Cu": {"ang": [2.33, 2.33], "bond_index_ICOBI": [0.26, 0.26]}, "adsorbate H (which had bonds to 1 Si) to surface Cu": {"ang": [1.59, 1.59], "bond_index_ICOBI": [0.14, 0.14]}}, "height_of_its_lowest_Si_over_the_outermost_Cu_ang": 1.99, "its_most_changed_bonds_free_and_adsorbed_ang": {"Si–H": [[1.481, 1.698], [1.481, 1.696], [1.481, 1.484], [1.481, 1.484]]}, "largest_move_in_the_slab_but_for_H_ang": {"Cu": 0.05}, "shortest_distance_to_its_periodic_images_ang": 6.77}, "parts_of_the_energy_eV": {"straining_the_slab": 0.05, "straining_the_adsorbate": 1.46, "joining_the_two_in_those_shapes": -2.51}, "rVV10's_term_within_the_whole_eV": -0.24, "bader_charges_e": {"net_on_the_adsorbate's_atoms": -0.09, "at_its_closest_bonds_before_and_after": {"adsorbate Si (which had bonds to 4 H)": [2.77, 2.3], "adsorbate H (which had bonds to 1 Si)": [-0.69, -0.51], "surface Cu": [-0.01, 0.03]}}, "dipole_of_the_free_adsorbate_debye": 0.0, "work_function_clean_and_covered_eV": [4.53, 4.43], "d_band_centre_of_the_clean_site_from_the_fermi_level_eV": {"Cu": -2.43}, "vibrations": {"about": "Harmonic and unscaled. The slab is fixed but for atoms bonded to the adsorbate (unless 6.5 or more times as heavy as their partner), so some modes are partly the slab's. The zero-point change is with all of it fixed. The adsorbed list has only modes with over 12% of their kinetic energy on the adsorbate. Modes against the surface are rough, and those under 100 cm⁻¹ aren't listed.", "free_per_cm": [2243, 2243, 2242, 2233, 977, 977, 908, 907, 907], "adsorbed_per_cm": [2211, 2201, 1527, 1512, 1074, 1051, 896, 826, 643, 589, 338, 303, 288, 234, 136], "change_of_zero_point_energy_on_adsorption_eV": 0.0}, "other_relaxed_structures": [{"binding": "2 of its H are each bonded to 1 Cu of the surface.", "closest_bonds": ["adsorbate H (which had bonds to 1 Si) to surface Cu, 1.74 Å", "adsorbate H (which had bonds to 1 Si) to surface Cu, 1.74 Å"], "energy_from_the_same_zero_eV": -0.57}], "structure": {"about": "In Å, from the slab's nearest atom, with z along the outward normal.", "cell_ang": [[10.07, 0.0, 0.0], [0.0, 10.681, 0.0], [0.0, 0.0, 23.0]], "adsorbate": ["Si 1.28 -0.01 1.95", "H 2.93 -0.01 1.55", "H 1.28 -1.22 2.79", "H -0.37 0.00 1.55", "H 1.28 1.21 2.80"], "nearest_atoms_of_the_slab": ["Cu 0.00 0.00 0.00", "Cu 2.56 0.00 0.00", "Cu -2.49 0.00 -0.05", "Cu 5.06 0.00 -0.05", "Cu -1.25 -1.79 -1.21", "Cu 3.81 -1.79 -1.21", "Cu -1.25 1.79 -1.21", "Cu 3.81 1.79 -1.21", "Cu 1.28 -1.78 -1.21", "Cu 1.28 1.78 -1.21"]}}, "as_the_other_functionals_relaxed_it": {"rev-vdW-DF2": {"lattice_longer_by_percent": 1.3, "bond_from_its_Si_to_Cu_ang": 2.38}, "vdW-DF2": {"lattice_longer_by_percent": 5.4, "binding": "Its H is near enough to the surface's Cu for a long or partial bond.", "distance_from_its_H_to_Cu_ang": 2.19}, "RPBE": {"lattice_longer_by_percent": 3.2, "bond_from_its_Si_to_Cu_ang": 2.41}}, "orbital_levels_from_the_vacuum_eV": {"about": "An empty level within 1.2 eV of the vacuum is left out.", "r²SCAN+rVV10": {"free_adsorbate": {"highest_filled": -8.83}}}, "runs_below": "They are those on the slab with its adsorbate, and any that ran out of memory. The references' had like inputs, and are left out with their warnings. The first steps were stopped after six on purpose, which the DFT code can call a failure.", "run_times": ["relaxations with a learned potential, and not DFT (77 atoms): 18 s on one shared H100.", "search for poses with the learned potential PET-MAD-S 1.6.0 and D3 (77 atoms): 579 s on 16 vCPUs (AMD EPYC).", "r²SCAN+rVV10 first steps from several poses in the DFT code, 4 runs (77 atoms): 297 to 550 s each on 8 vCPUs (AMD EPYC).", "r²SCAN+rVV10 relaxation (77 atoms): 218 s on 8 vCPUs (AMD EPYC).", "r²SCAN+rVV10 forces at displaced structures, for vibrations, in the DFT code (77 atoms): 2,183 s on 8 vCPUs (AMD EPYC).", "r²SCAN+rVV10 single point, 3 runs (77 atoms): 205 to 729 s each on 16 vCPUs (AMD EPYC, Intel Xeon).", "rev-vdW-DF2 relaxation, 2 runs (77 atoms): 65 to 215 s each on 8 vCPUs (AMD EPYC, Intel Xeon).", "rev-vdW-DF2 single point, 2 runs (77 atoms): 64 to 80 s each on 16 vCPUs (AMD EPYC).", "vdW-DF2 relaxation, 2 runs (77 atoms): 403 to 1,788 s each on 8 vCPUs (Intel Xeon).", "vdW-DF2 single point, 2 runs (77 atoms): 68 to 82 s each on 16 vCPUs (AMD EPYC).", "RPBE relaxation, 2 runs (77 atoms): 67 to 366 s each on 8 vCPUs (AMD EPYC, Intel Xeon).", "RPBE single point, 2 runs (77 atoms): 58 to 113 s each on 16 vCPUs (AMD EPYC, Intel Xeon)."]}